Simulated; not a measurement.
{"formula": "V2SiO7", "space_group": "Pa-3", "property": "orbital make-up of the electronic states", "method": {"name": "r²SCAN, with Löwdin's projections of the states", "program": "our DFT code", "known_error": "In our tests on 61 crystals, our DFT code and VASP agreed within 0.05 eV on a centre and 1 point on a share nine times in ten, but another choice of orbitals often changes a share by 10 to 60% of itself, and typically moves a centre by 0.1 eV, or by 0.3 for an early metal's d and 0.7 for a metal's p."}, "notes": ["Our DFT code projects the states on free atoms' orbitals, made orthogonal by Löwdin's method, and our own script averages over energy, so counts and shares are approximate.", "A shell's centre is the mean energy of the middle 80% of its filled states, over all its element's atoms, and its marks are the means around their 10% and 90% points. Its count includes its share of the bonds, so a formally empty shell has one too.", "What a shell has below the lowest energy that is counted, as in the 2s bands of N, O and F, is left out, so its count can be short.", "Energies are from the valence-band top, and states are counted down to −12 eV. A shell may have gaps between its marks, so its centre is a mean and needn't be a level. Weight in a distant band can pull a mark far out, and the centre too.", "The shares of the highest filled and the lowest empty state are means over any states that are degenerate with them. Those within 0.3 eV can differ, since a flatter band nearby can outweigh that state.", "The rest of the states lies in shells that aren't named, such as most elements' outer s, or in no orbital, as between the atoms. Most metals' empty p shells aren't projected on, so their neighbours' counts and shares take in part of that weight.", "The remaining notes are on the crystal's structure and ground state.", "In our tests on thirteen oxides of pentavalent V, the gap in r²SCAN was from 13% narrower than the measured one to 30% wider, and more often wider."], "structure": {"cell": {"a": 8.146}, "sites": [["V", "8c", 0.3754, 0.3754, 0.3754], ["Si", "4a", 0, 0, 0], ["O", "4b", 0.5, 0.5, 0.5], ["O", "24d", 0.0635, 0.679, 0.3964]], "relaxed_in": "r²SCAN", "starting_structure": "a calculated one from the Materials Project"}, "values": {"filled_shells": {"V 3d": {"electrons_per_atom": 2.9, "centre_eV": -3.63, "lower_mark_eV": -5.6, "upper_mark_eV": -1.7}, "Si 3p": {"electrons_per_atom": 0.7, "centre_eV": -5.4, "lower_mark_eV": -5.6, "upper_mark_eV": -4.7}, "O 2p": {"electrons_per_atom": 4.8, "centre_eV": -2.69, "lower_mark_eV": -5.5, "upper_mark_eV": -0.5}}, "shares_within_0.3_eV_of_the_valence_band_top_percent": {"O 2p": 96, "V 3d": 3, "the rest": 1}, "shares_within_0.3_eV_of_the_conduction_band_bottom_percent": {"V 3d": 73, "O 2p": 21, "Si 3p": 1, "the rest": 5}, "shares_of_the_highest_filled_state_percent": {"O 2p": 96, "V 3d": 3, "the rest": 1}, "shares_of_the_lowest_empty_state_percent": {"V 3d": 76, "O 2p": 18, "the rest": 6}}, "ground_state": {"method": "r²SCAN", "program": "our DFT code", "energy_above_hull_meV_per_atom": 57, "magnetic_order": "none"}, "run_times": {"this_property": ["Our DFT code, r²SCAN single point with density of states (40 atoms, 3×3×3 k-mesh, 7×7×7 k-mesh for the density of states): 25 s on 16 vCPUs (AMD EPYC)."]}}